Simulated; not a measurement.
{"formula": "Ti2O3", "space_group": "R-3c", "property": "the elastic constants, and the bulk, shear and Young's moduli", "method": {"name": "small strains, starting from the crystal as relaxed in revPBE", "program": "our DFT code", "run_in": "revPBE", "as_run": ["Our DFT code strained the relaxed crystal, in revPBE."], "in_general": "The cell is strained slightly along each independent direction, its atoms are relaxed, and the elastic constants are read from the stresses, in the ground state's own method and magnetic order. The moduli are Hill's means for a dense polycrystal at 0 K. They say how a perfect crystal gives at first, and nothing of when it yields or breaks. Our DFT code, VASP or ABINIT gives the forces and stresses, and our own scripts fit the constants to them. Outside our DFT code they also relax the atoms, and they correct VASP's stress for its cutoff."}, "notes": ["Our DFT code strained the relaxed crystal, in revPBE."], "structure": {"cell": {"a": 5.135, "c": 14.063}, "sites": [["Ti", "12c", 0, 0, 0.1552], ["O", "18e", 0.3125, 0, 0.25]], "relaxed_in": "revPBE", "starting_structure": "a measured one from the Crystallography Open Database"}, "values": {"bulk_modulus_in_GPa": 200, "shear_modulus_in_GPa": 85, "Young's_modulus_in_GPa": 223}, "notes_on_the_results": {"notes": ["Elastic constants in GPa (atoms relaxed under strains of about 2%, x along a and y in the plane of a and b): C₁₁ = 315, C₁₂ = 143, C₁₃ = 148, C₃₃ = 293, C₄₄ = 90.0, C₁₄ = −5.1.", "A polycrystal, by Hill's mean: bulk modulus 200 GPa, shear modulus 85.0 GPa, Young's modulus 223 GPa, Poisson's ratio 0.31."]}, "run_times": {"this_calculation": ["Our DFT code, revPBE relaxation in a fixed cell for the elastic constants, 4 runs (10 atoms, 13×13×13 k-mesh): from 72 s (6 steps) to 81 s (5 steps) on 16 vCPUs, summing to 5.2 min."]}}